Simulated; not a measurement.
{"formula": "CePt4P2", "space_group": "Pnma", "property": "a calculation that gave no result", "of": {"calculation": "magnetocrystalline anisotropy", "settings": {"functional": "r2SCAN", "self-consistent": false}}, "method": {"name": "magnetocrystalline anisotropy, for the crystal as relaxed in r²SCAN", "program": "dft"}, "notes": ["The remaining notes are on the crystal's structure and ground state.", "r²SCAN leaves the 4f electron of trivalent Ce at the Fermi level, which can make an insulator a metal. A partly filled 4f shell has several states in r²SCAN, and a calculation can end in one that is up to 0.1 eV per atom above the lowest.", "r²SCAN can give a metal moments that are too large, or that the real one lacks, and can choose the wrong order."], "caution": "The crystal's structure or ground state is in some doubt; see the notes after the results.", "structure": {"cell": {"a": 7.344, "b": 4.17, "c": 15.636}, "sites": [["Ce", "4c", 0.1532, 0.25, 0.1804], ["Pt", "4c", 0.015, 0.25, 0.6816], ["Pt", "4c", 0.0248, 0.25, 0.9416], ["Pt", "4c", 0.2455, 0.25, 0.374], ["Pt", "4c", 0.3719, 0.25, -0.0033], ["P", "4c", 0.1852, 0.25, 0.8072], ["P", "4c", 0.2071, 0.25, 0.5558]], "relaxed_in": "r²SCAN", "starting_structure": "a measured one from the Crystallography Open Database"}, "ground_state": {"method": "r²SCAN", "program": "dft", "energy_above_hull_meV_per_atom": 15, "magnetic_order": "antiferromagnetic", "kind_of_order_is_decided_in_this_method": false}, "notes_on_the_results": {"notes": ["The anisotropy is not settled, since the spins' response to spin–orbit coupling could not be solved.", "The remaining notes are on the crystal's structure and ground state.", "The magnetic order is undecided, since the lowest states are too close to rank with confidence."]}, "run_times": {"this_calculation": ["r²SCAN single point with force-theorem magnetic anisotropy, stopped by an error (28 atoms, 135 k-points, spin-polarised): 14 min on 16 vCPUs (Intel Xeon)."]}}